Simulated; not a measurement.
{"formula": "Nb4Cr2Si5", "space_group": "Ibam", "property": "vacancy", "of": {"defect": "Si vacancy", "site": ["Si", "8j", 0.0808, 0.5678, 0], "charge": 0}, "method": {"name": "r²SCAN supercell, relaxed in a fixed cell", "program": "dft", "known_error": "In 25 pure metals the vacancy's energy was 0.3 eV from the measured one on average and up to 1.1 eV off; no alloy or metallic compound was checked, and of magnetic compounds only two oxides, whose O vacancies were 0.3 and 0.9 eV too high."}, "notes": ["It is in an antiferromagnetic supercell of 88 atoms that repeats every 9.3 Å.", "In the compound the chemical potential of Si is at most its element's, and wherever it is lower, the vacancy costs less by as much.", "An element's sites are numbered in the order in which the structure lists them.", "The remaining notes are on the crystal's structure and ground state.", "r²SCAN puts the magnetic metals Cr, Fe and Co too low in energy beside many of their compounds, so one that has been made can seem unstable, most of all where that element is among its competing phases.", "r²SCAN can give a metal moments that are too large, or that the real one lacks, and can choose the wrong order."], "structure": {"cell": {"a": 7.912, "b": 16.273, "c": 4.953}, "sites": [["Nb", "8j", 0.1152, 0.1423, 0], ["Nb", "8j", 0.2446, 0.4357, 0], ["Cr", "8g", 0, 0.3065, 0.25], ["Si", "4a", 0, 0, 0.25], ["Si", "8j", 0.0808, 0.5678, 0], ["Si", "8j", 0.2075, 0.7817, 0]], "relaxed_in": "r²SCAN", "starting_structure": "a calculated one from the Materials Project"}, "values": {"formation_energy_with_its_atom_put_in_its_element_eV": 2.01, "the_same_with_no_atom_moved_eV": 2.38, "element_as": "Si (space group Fd-3m)", "change_of_net_moment_muB": 0.0}, "ground_state": {"method": "r²SCAN", "program": "dft", "energy_above_hull_meV_per_atom": 21, "magnetic_order": "antiferromagnetic"}, "notes_on_the_results": {"notes": ["Of the sites that DFT relaxed, the cheapest is Si2.", "Relaxing moves the nearest atoms: 2 Cr by 0.03 Å inwards; 5 Nb by between 0.21 Å inwards and 0.06 Å outwards; 3 Si by between 0.02 Å inwards and 0.12 Å outwards.", "A learned potential (PET-OMat) gave DFT its first guesses, and found no other low minimum by pushing the atoms around this vacancy. Also relaxed: Si1, 0.78 eV higher (its largest move is Nb's 0.09 Å); Si3, 0.81 eV higher (its largest move is Nb's 0.21 Å). That comparison is only on the relaxation's coarser k-points."]}, "run_times": {"this_property": ["The learned potential PET-OMat, relaxations of a supercell with a vacancy (87 atoms, 3 defect positions): 45 s on 16 vCPUs (AMD EPYC).", "r²SCAN relaxation in a fixed cell, 4 runs (18 k-points, spin-polarised, 5 steps): from 4.2 min (87 atoms) to 4.7 min (88 atoms) on 16 vCPUs (Intel Xeon), summing to 18 min.", "r²SCAN single point, 6 runs (spin-polarised): from 34 s (44 atoms, 36 k-points) to 21 min (87 atoms, 108 k-points) on 16 vCPUs (Intel Xeon), summing to 33 min.", "Together these used 14 vCPU-hours.", "Its runs, timed or not, include those on the perfect crystal, but not any shared ones behind its element's energy."]}}